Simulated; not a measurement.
{"property": "hyperfine couplings of a paramagnetic defect, as ESR and ENDOR would see them", "host": "4H-SiC", "formula": "SiC", "defect": "Mg on a site of Si next to an interstitial F", "symbol": "Mg_Si–F_i", "charge": 0, "spin_S": "1/2", "lies_on": "the quasi-cubic site of Si", "method": "Every coupling is calculated by DFT, and not measured, in the plane-wave PAW program VASP 6.6.1 (a patched build), with the tensors as in Szász, Hornos, Marsman and Gali (Phys. Rev. B 88, 075202). Each is under its method's name: the screened hybrid HSE06; DD-PBE0, an unscreened hybrid with a share of 1/ε∞ = 0.151 of exact exchange (with ε∞ from r²SCAN in our DFT code); the meta-GGA r²SCAN; or the GGA PBEsol. With less exact exchange a trapped carrier tends to spread further. The cell has 160 sites, on r²SCAN's lattice from our DFT code, with the Γ point alone, a cutoff of 405 eV and the PAW files C, F, Mg_pv and Si_GW. The starting structure and the spin came from an earlier search over sites, shapes and spins, in r²SCAN and HSE06 in our DFT code. HSE06 relaxed it at that spin, aiming at forces under 0.05 eV/Å. Each method was then made self-consistent at that one structure and spin, from HSE06's orbitals. To show the one k-point's error, which is probably smaller in the hybrids, PBEsol was also run on a 2×2×2 Monkhorst–Pack mesh. The contact term includes VASP's perturbative term for the core's polarisation at C and F, which VASP finds with a GGA's potential in every method. It leaves out the frozen core's polarisation at Mg and Si. The calculation is scalar-relativistic, with no spin–orbit coupling, and so has no g shift and no orbital term. It has no vibrations either. Nuclear spins, moments and abundances are from EasySpin's table, after Stone (IAEA INDC(NDS)-0658 and 0650).", "lab_check": "For nuclei other than transition-metal guests' own, the method passed its check against 73 measured couplings of 45 centres: HSE06's median error in a coupling's size was 7%, with 65 within 30%. DD-PBE0's was 7%, r²SCAN's 10% and PBEsol's 19%. HSE06's median error in 16 measured quadrupole couplings' sizes was 8%, and 58 of 71 centres had the point group of their source's model. Signs weren't checked, and many of the measured values were read from abstracts or from others' tables. Another 8 measured centres have no finished calculation.", "known_error": "In tests in HSE06 on a few centres, the largest coupling of the atom with the most spin changed by up to 7% in a cell twice as large (5 centres, in SiC, AlN, Si₃N₄ and HfO₂), by up to 3% with a higher cutoff and finer grids (9 centres), and by under 1% when relaxed further (10). In the first two of those tests, weaker couplings changed by up to 11% and 6%. All of those were at the Γ point. For five more centres in smaller cells of InGaZnO₄, In₂O₃ and ZnO, three of them at a mean-value point, the higher cutoff and finer grids changed none by over 4%. In narrower gaps the spin reaches further, and the errors are larger: for Se⁺ in Si, in PBEsol, 512 sites on a mesh changed the nearest Si's coupling by about 20%, and a weaker one by over a factor of two. Each PAW file was tested on a few small radicals or free ions, against all-electron X2C in PySCF in the same functional, with the coupling's operator by our own code. Each isotope below has VASP's error in a for the worst test with s-like spin, and for the worst with pure p or d spin, whose a comes from polarisation alone, where there was such a test. Those errors are percentages of the all-electron HSE06 value, and a positive one lies on the side away from zero. With p or d spin, much of r²SCAN's and PBEsol's difference from HSE06 in a is this error in the core's treatment, so b and the atoms' spins compare the functionals more fairly. The field gradients weren't tested in that way. Quadrupole couplings of B, Zn, Ga, Ge and In may be somewhat off. Searching 61 defects again, with three times the random moves, found a lower state at 7 of their 183 stable charges (4%).", "definitions": "Couplings are for H = S·A·I, with the state's whole spin S, and include the sign of the isotope's magnetic moment. The isotropic part a is the contact term. The axial part b is half of the dipolar principal value of largest size, so an axial tensor has a + 2b along its axis and a − b across it. At g = 2, 28.0 MHz splits a line by 1 mT. Vzz is the electric field gradient's principal value of largest size, and η is |Vxx − Vyy|/|Vzz|. In the methods other than HSE06, b and Vzz are from the principal values whose axes lie nearest to HSE06's. An atom's spin is the net spin, in electrons, of all the space that is nearer to it than to any other atom, so a vacancy's is shared among its neighbours. The parts by angular momentum are those within its PAW sphere, which misses much of a diffuse orbital and can take in some of a neighbour's. Places are in Å from the defect's middle. They and the axes are in the Cartesian frame of the primitive cell below. A small v is a vacancy.", "structure_in_HSE06": {"in_words": "One Mg lies 0.82 Å from a 4-fold site of Si, with 1 F at 1.79 Å, 4 C at 2.02 to 2.29 Å and 3 Si at 2.56 to 2.64 Å. One F lies between the sites, with 1 C at 1.44 Å and 1 Mg at 1.79 Å. Those two atoms are 1.79 Å apart.", "atoms_as_element_x_y_z_spin": ["Mg 0.00 0.26 -0.86 0.04", "F 0.00 -0.26 0.86 0.02", "C -0.01 0.16 2.23 0.01", "C 1.77 1.22 -0.79 0.03", "C -1.78 1.21 -0.79 0.03", "C -0.01 -1.93 -0.84 0.61", "C -0.01 0.21 -3.15 0.03", "Si 1.60 -0.72 2.62 0.00", "Si -1.62 -0.72 2.61 0.00", "Si 1.64 1.15 -2.61 0.00", "Si -1.66 1.14 -2.61 0.00"]}, "spin_on_all_atoms_by_element": {"HSE06": {"C": 0.9, "F": 0.02, "Mg": 0.04, "Si": 0.03}, "DD-PBE0": {"C": 0.9, "F": 0.02, "Mg": 0.04, "Si": 0.04}, "r²SCAN": {"C": 0.91, "F": 0.02, "Mg": 0.04, "Si": 0.03}, "PBEsol": {"C": 0.87, "F": 0.02, "Mg": 0.04, "Si": 0.07}, "PBEsol on the mesh": {"C": 0.87, "F": 0.02, "Mg": 0.04, "Si": 0.07}}, "isotopes": {"¹⁹F": {"I": "1/2", "γ/2π_MHz/T": 40.078, "natural_abundance_percent": 100.0, "tests_on_radicals": {"with s-like spin": {"all_electron_a_in_HSE06_MHz": 999, "VASP's_error_percent": {"HSE06": -1, "r²SCAN": 7, "PBEsol": 0}}, "with pure p spin": {"all_electron_a_in_HSE06_MHz": 153, "VASP's_error_percent": {"HSE06": 32, "r²SCAN": 205, "PBEsol": 59}}, "VASP's_error_in_b_in_HSE06_percent": 1}}, "²⁵Mg": {"I": "5/2", "γ/2π_MHz/T": -2.608, "Q_barn": 0.199, "natural_abundance_percent": 10.0, "tests_on_radicals": {"with s-like spin": {"all_electron_a_in_HSE06_MHz": -177, "VASP's_error_percent": {"HSE06": 0, "r²SCAN": -6, "PBEsol": 0}}, "VASP's_error_in_b_in_HSE06_percent": 1}}, "¹³C": {"I": "1/2", "γ/2π_MHz/T": 10.708, "natural_abundance_percent": 1.07, "tests_on_radicals": {"with s-like spin": {"all_electron_a_in_HSE06_MHz": 288, "VASP's_error_percent": {"HSE06": 1, "r²SCAN": 9, "PBEsol": 5}}, "with pure p spin": {"all_electron_a_in_HSE06_MHz": 83.2, "VASP's_error_percent": {"HSE06": 5, "r²SCAN": 40, "PBEsol": 19}}, "VASP's_error_in_b_in_HSE06_percent": 3}}, "²⁹Si": {"I": "1/2", "γ/2π_MHz/T": -8.465, "natural_abundance_percent": 4.6832, "tests_on_radicals": {"with s-like spin": {"all_electron_a_in_HSE06_MHz": -416, "VASP's_error_percent": {"HSE06": 1, "r²SCAN": -5, "PBEsol": 2}}, "with pure p spin": {"all_electron_a_in_HSE06_MHz": -145, "VASP's_error_percent": {"HSE06": 3, "r²SCAN": -15, "PBEsol": 8}}, "VASP's_error_in_b_in_HSE06_percent": -1}}}, "about_the_shells": "No symmetry was imposed on the runs. The approximate point group has those of the crystal's operations that keep the nearby atoms within 0.07 Å (0.2 Å in a flexible network, if its bonds match), and the main spins and their couplings within 15%, in HSE06 or on a mesh if one was run. Spins and tensors are averaged over it, since the supercell and its k-point often have less symmetry than the defect. Where they split like nuclei by more than that, the group found is too low. A shell is the nuclei of one element that lie about as far from the defect's middle and whose principal values match within about 5% of the largest, by symmetry or by chance. Its values are their mean, and its place, neighbours and axis are those of one of them. Only the defect's own atoms, those with the most spin and the most strongly coupled are given, and none that lies nearly as close to the defect's image in the next cell. The values are for one frozen structure, whose spin can be gathered on fewer atoms than ESR finds. A real centre that hops or tunnels between like distortions shows their average, and one on another of the host's sites may differ.", "approximate_point_group": "Cs", "shells": [{"nucleus": "¹⁹F", "count": 1, "role": "the defect's own", "place_Å": "0.00 -0.26 0.86", "from_the_nearest_atom_with_the_most_spin_Å": 2.38, "neighbours": "1 C at 1.44 Å and 1 Mg at 1.79 Å", "spin_on_each_atom": {"HSE06": 0.022, "DD-PBE0": 0.022, "r²SCAN": 0.022, "PBEsol": 0.021, "PBEsol on the mesh": 0.022}, "spin_in_its_sphere_in_HSE06": {"s": 0.002, "p": 0.011}, "isotropic_a_MHz": {"HSE06": 200, "DD-PBE0": 172, "r²SCAN": 191, "PBEsol": 127, "PBEsol on the mesh": 149}, "core's_part_of_a_in_HSE06_MHz": -15.1, "axial_b_MHz": {"HSE06": 28.7, "DD-PBE0": 28.1, "r²SCAN": 28.5, "PBEsol": 26.5, "PBEsol on the mesh": 26.5}, "principal_values_in_HSE06_MHz": [257, 173, 169], "axis_of_b_in_HSE06": "0.00 0.90 0.44"}, {"nucleus": "²⁵Mg", "count": 1, "role": "the defect's own", "place_Å": "0.00 0.26 -0.86", "from_the_nearest_atom_with_the_most_spin_Å": 2.19, "neighbours": "1 F at 1.79 Å, 4 C at 2.02 to 2.29 Å and 3 Si at 2.56 to 2.64 Å", "spin_on_each_atom": {"HSE06": 0.044, "DD-PBE0": 0.043, "r²SCAN": 0.043, "PBEsol": 0.041, "PBEsol on the mesh": 0.042}, "spin_in_its_sphere_in_HSE06": {"p": 0.014, "d": 0.005}, "isotropic_a_MHz": {"HSE06": 1.69, "DD-PBE0": 2.67, "r²SCAN": 1.89, "PBEsol": 2.11, "PBEsol on the mesh": 0.86}, "axial_b_MHz": {"HSE06": -2.9, "DD-PBE0": -2.84, "r²SCAN": -2.88, "PBEsol": -2.64, "PBEsol on the mesh": -2.5}, "principal_values_in_HSE06_MHz": [4.64, 4.54, -4.11], "axis_of_b_in_HSE06": "0.00 1.00 0.02", "quadrupole_coupling_eQVzz/h_MHz": {"HSE06": -17.6, "DD-PBE0": -16.9, "r²SCAN": -17.2, "PBEsol": -15.6, "PBEsol on the mesh": -15.5}, "η_in_HSE06": 0.34}, {"nucleus": "¹³C", "count": 1, "role": "the one with the most spin in HSE06", "place_Å": "-0.01 -1.93 -0.84", "neighbours": "3 Si at 1.85 to 1.86 Å and 1 Mg at 2.19 Å", "spin_on_each_atom": {"HSE06": 0.61, "DD-PBE0": 0.567, "r²SCAN": 0.584, "PBEsol": 0.46, "PBEsol on the mesh": 0.463}, "spin_in_its_sphere_in_HSE06": {"s": 0.019, "p": 0.327}, "isotropic_a_MHz": {"HSE06": 58.5, "DD-PBE0": 49.6, "r²SCAN": 100, "PBEsol": 37.3, "PBEsol on the mesh": 37.1}, "core's_part_of_a_in_HSE06_MHz": -67.0, "axial_b_MHz": {"HSE06": 57.9, "DD-PBE0": 54.4, "r²SCAN": 57.5, "PBEsol": 43.5, "PBEsol on the mesh": 43.8}, "principal_values_in_HSE06_MHz": [174, 0.62, 0.56], "axis_of_b_in_HSE06": "0.00 0.93 0.36"}, {"nucleus": "²⁹Si", "count": 1, "place_Å": "-0.01 -1.66 -2.68", "from_the_nearest_atom_with_the_most_spin_Å": 1.86, "neighbours": "4 C at 1.86 to 1.93 Å and 1 Mg at 2.64 Å", "spin_on_each_atom": {"HSE06": 0.011, "DD-PBE0": 0.013, "r²SCAN": 0.008, "PBEsol": 0.015, "PBEsol on the mesh": 0.015}, "spin_in_its_sphere_in_HSE06": {"s": -0.003, "p": -0.007, "d": 0.014}, "isotropic_a_MHz": {"HSE06": 28.4, "DD-PBE0": 25.1, "r²SCAN": 26.3, "PBEsol": 17.1, "PBEsol on the mesh": 17.2}, "axial_b_MHz": {"HSE06": -1.24, "DD-PBE0": -1.11, "r²SCAN": -1.13, "PBEsol": -0.75, "PBEsol on the mesh": -0.83}, "principal_values_in_HSE06_MHz": [30.4, 28.9, 25.9], "axis_of_b_in_HSE06": "0.00 -0.37 0.93"}, {"nucleus": "²⁹Si", "count": 2, "place_Å": "-1.59 -2.50 -0.04", "from_the_nearest_atom_with_the_most_spin_Å": 1.85, "neighbours": "4 C at 1.85 to 1.90 Å", "spin_on_each_atom": {"HSE06": -0.001, "DD-PBE0": 0.001, "r²SCAN": -0.003, "PBEsol": 0.004, "PBEsol on the mesh": 0.004}, "spin_in_its_sphere_in_HSE06": {"s": -0.003, "p": -0.009, "d": 0.008}, "isotropic_a_MHz": {"HSE06": 28.7, "DD-PBE0": 25.0, "r²SCAN": 26.5, "PBEsol": 18.0, "PBEsol on the mesh": 18.3}, "axial_b_MHz": {"HSE06": -0.49, "DD-PBE0": -0.38, "r²SCAN": -0.54, "PBEsol": 0.02, "PBEsol on the mesh": -0.03}, "principal_values_in_HSE06_MHz": [29.5, 28.8, 27.7], "axis_of_b_in_HSE06": "0.33 -0.43 0.84"}, {"nucleus": "¹³C", "count": 2, "place_Å": "1.54 -4.26 -0.66", "from_the_nearest_atom_with_the_most_spin_Å": 2.8, "neighbours": "4 Si at 1.87 to 1.90 Å", "spin_on_each_atom": {"HSE06": 0.047, "DD-PBE0": 0.049, "r²SCAN": 0.049, "PBEsol": 0.053, "PBEsol on the mesh": 0.048}, "spin_in_its_sphere_in_HSE06": {"s": 0.003, "p": 0.029}, "isotropic_a_MHz": {"HSE06": 13.5, "DD-PBE0": 11.7, "r²SCAN": 15.8, "PBEsol": 8.87, "PBEsol on the mesh": 11.2}, "core's_part_of_a_in_HSE06_MHz": -5.72, "axial_b_MHz": {"HSE06": 5.52, "DD-PBE0": 5.73, "r²SCAN": 5.77, "PBEsol": 5.89, "PBEsol on the mesh": 5.26}, "principal_values_in_HSE06_MHz": [24.5, 8.05, 7.94], "axis_of_b_in_HSE06": "-0.37 0.93 -0.02"}, {"nucleus": "¹³C", "count": 2, "place_Å": "-1.78 1.21 -0.79", "from_the_nearest_atom_with_the_most_spin_Å": 3.61, "neighbours": "3 Si at 1.81 to 1.83 Å and 1 Mg at 2.02 Å", "spin_on_each_atom": {"HSE06": 0.034, "DD-PBE0": 0.042, "r²SCAN": 0.041, "PBEsol": 0.058, "PBEsol on the mesh": 0.057}, "spin_in_its_sphere_in_HSE06": {"s": 0.002, "p": 0.021}, "isotropic_a_MHz": {"HSE06": 3.29, "DD-PBE0": 3.08, "r²SCAN": 5.29, "PBEsol": 3.09, "PBEsol on the mesh": 3.52}, "core's_part_of_a_in_HSE06_MHz": -4.18, "axial_b_MHz": {"HSE06": 3.87, "DD-PBE0": 4.6, "r²SCAN": 4.57, "PBEsol": 5.95, "PBEsol on the mesh": 5.61}, "principal_values_in_HSE06_MHz": [11.0, -0.61, -0.56], "axis_of_b_in_HSE06": "-0.66 0.72 -0.21"}, {"nucleus": "¹³C", "count": 2, "place_Å": "-1.58 -2.49 -3.23", "from_the_nearest_atom_with_the_most_spin_Å": 2.92, "neighbours": "4 Si at 1.86 to 1.89 Å", "spin_on_each_atom": {"HSE06": 0.018, "DD-PBE0": 0.018, "r²SCAN": 0.019, "PBEsol": 0.018, "PBEsol on the mesh": 0.019}, "spin_in_its_sphere_in_HSE06": {"s": 0.001, "p": 0.011}, "isotropic_a_MHz": {"HSE06": 5.62, "DD-PBE0": 5.06, "r²SCAN": 6.55, "PBEsol": 4.03, "PBEsol on the mesh": 4.59}, "core's_part_of_a_in_HSE06_MHz": -2.13, "axial_b_MHz": {"HSE06": 2.46, "DD-PBE0": 2.44, "r²SCAN": 2.54, "PBEsol": 2.26, "PBEsol on the mesh": 2.37}, "principal_values_in_HSE06_MHz": [10.5, 3.28, 3.03], "axis_of_b_in_HSE06": "0.69 0.28 0.67"}], "agreement_between_methods": {"about": "Each is against HSE06. The overlap is 1 − Σ|s − s′|/Σ(|s| + |s′|) over all atoms, and is 1 where their spins are the same. The counts and the mean are over the shells above that have a principal value of 5 MHz or more in HSE06, and the mean is of the changes' sizes, in the principal value whose axis lies nearest to that of HSE06's largest.", "DD-PBE0": {"overlap_of_the_atoms'_spins": 0.95, "shells_with_the_same_sign_of_a": "7 of 7", "same_strongest_shell": true, "mean_change_in_the_largest_principal_value_percent": 10}, "r²SCAN": {"overlap_of_the_atoms'_spins": 0.96, "shells_with_the_same_sign_of_a": "7 of 7", "same_strongest_shell": true, "mean_change_in_the_largest_principal_value_percent": 13}, "PBEsol": {"overlap_of_the_atoms'_spins": 0.85, "shells_with_the_same_sign_of_a": "7 of 7", "same_strongest_shell": true, "mean_change_in_the_largest_principal_value_percent": 30}}, "host_crystal": {"space_group": "P6_3mc", "primitive_cell_Å": ["3.0779 0.0000 0.0000", "-1.5390 2.6655 0.0000", "0.0000 0.0000 10.0772"], "supercell_matrix": [[0, 4, 0], [2, -1, -1], [-5, -2, 0]], "nearest_image_Å": 12.3}, "run_times": ["a rough start in PBEsol or PBEsol+U, an HSE06 relaxation, and the couplings in HSE06 and then in the three other methods, and in PBEsol on a mesh, in VASP (161 atoms): 3,550 s on 16 vCPUs (Intel Xeon)."]}